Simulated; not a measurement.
{"formula": "Sr2Pb2HoCu3O8", "space_group": "P4/mmm", "property": "magnetic ground state among collinear orders", "method": {"name": "r²SCAN", "program": "our DFT code", "known_error": "On insulators without a U in our tests, it told rightly whether a magnet has a net moment or is an antiferromagnet in 124 of 135, missed measured ordered moments by 0.4 μB on average, and gave an order to 9 of 22 that really have none. Its competing phases and elements may have used any of our builds. Put on one zero, their energies agreed within 0.13 meV per atom in nine of ten, but about one magnetic run in fifty ended in another state."}, "notes": ["The moments are spins alone, and a site's is that within a sphere whose radius is about 0.4 of its atom's shortest bond.", "A label such as Cu2 counts that element's sites, in the structure's order.", "The values with spin–orbit coupling rest on a further run, with no atom moved and the spins started along c. All the others leave it out. That run, and the one without it on the same k-points, are VASP's in r²SCAN, since our DFT code can't add it with our PAW files that hold 4f electrons in the core. VASP's hold them there too.", "A real form can lie above another if it is made at high pressure or temperature. DFT can also misrank two forms, as r²SCAN puts rutile above anatase, and hcp Co above bcc.", "Ho is calculated as trivalent, with its 4f electrons held in the core, so their moment and levels are left out. Its PAW file is pslibrary's, regenerated with an added f projector that was set by agreement with VASP.", "r²SCAN binds monovalent Cu in oxides too weakly against divalent Cu and the metal, by about 0.1 eV for each Cu atom in our test against measurement. So it makes Cu₂O unstable against CuO and Cu, though the real one is stable.", "The ground state's values with spin–orbit coupling are our DFT code's without it, plus the changes that VASP finds in r²SCAN, since our DFT code can't add it with our PAW files that hold 4f electrons in the core."], "caution": "Some of these results are doubtful; see the notes after them.", "values": {"magnetic_order_without_4f_moments": "antiferromagnetic", "kind_of_order_is_decided_in_this_method": true, "net_moment_without_4f_moments_μB_per_formula_unit": 0.0, "site_moments_without_4f_moments_μB": {"Cu2": [0.5, -0.5]}, "with_spin_orbit": {"sizes_of_spin_moments_without_4f_moments_μB": {"Cu": {"from": 0.0, "to": 0.5}}}, "without_it_on_the_same_k_points": {"sizes_of_spin_moments_without_4f_moments_μB": {"Cu": {"from": 0.0, "to": 0.5}}}, "list_of_orders": [{"order": "the ground state's order (spins opposed in all of the Cu2–Cu2 pairs at 3.21 Å, all at 3.79 Å and all at 12.56 Å)", "energy_meV_per_magnetic_atom": -65}, {"order": "spins opposed in none of the Cu2–Cu2 pairs at 3.21 Å, all at 3.79 Å and all at 12.56 Å", "energy_meV_per_magnetic_atom": -56}, {"order": "spins opposed in none of the Cu2–Cu2 pairs at 3.21 Å, all at 3.79 Å and none at 12.56 Å", "energy_meV_per_magnetic_atom": -56}, {"order": "parallel spins (0.1 μB on Cu)", "energy_meV_per_magnetic_atom": 0}]}, "structure": {"cell": {"a": 3.797, "c": 15.761}, "sites": [["Sr", "2g", 0, 0, 0.2196], ["Pb", "2h", 0.5, 0.5, 0.3867], ["Ho", "1a", 0, 0, 0], ["Cu", "1b", 0, 0, 0.5], ["Cu", "2h", 0.5, 0.5, 0.102], ["O", "2g", 0, 0, 0.383], ["O", "2h", 0.5, 0.5, 0.2499], ["O", "4i", 0, 0.5, 0.0909]], "relaxed_in": "r²SCAN", "starting_structure": "a calculated one from the Materials Project"}, "ground_state": {"method": "r²SCAN", "program": "our DFT code", "energy_above_hull_meV_per_atom": 15}, "notes_on_the_results": {"notes": ["By their coarse meshes of k-points, the list's energies can be several meV off.", "Another structure of this formula, one from the Materials Project in space group P2_1/c, lies 8 meV per atom below the crystal.", "Spins are opposed in all of the Cu2–Cu2 pairs at 3.21 Å and in all at 3.80 Å. The spins form (112) layers 1.0 to 1.5 Å apart, two up and two down. The pairs that O bridges at over 140° are Cu–O–Cu at 3.80 Å (169°), all opposed.", "This is the lowest state found from ten collinear starts. The list's distances and energies, per magnetic atom, are from rougher runs with fewer k-points, on the structure relaxed from parallel spins. With the two compared states relaxed and with the full k-points, this state lies 68 meV per magnetic atom below parallel spins. In the list, the state at 0 is a metal. The atoms that count as magnetic here are 2/3 of the Cu.", "The ground state's band edges weren't searched for again with spin–orbit coupling, so its gap with that may be too wide.", "Without a U, the gap in r²SCAN of a compound with moments on an open d shell can be several times too narrow."]}}